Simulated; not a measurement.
{"formula": "Sr2Pd6P3", "space_group": "P-62m", "property": "orbital make-up of the electronic states", "method": {"name": "r²SCAN, with Löwdin's projections of the states", "program": "our DFT code", "known_error": "In our tests on 61 crystals, our DFT code and VASP agreed within 0.05 eV on a centre and 1 point on a share nine times in ten, but another choice of orbitals often changes a share by 10 to 60% of itself, and typically moves a centre by 0.1 eV, or by 0.3 for an early metal's d and 0.7 for a metal's p."}, "notes": ["Our DFT code projects the states on free atoms' orbitals, made orthogonal by Löwdin's method, and our own script averages over energy, so counts and shares are approximate.", "A shell's centre is the mean energy of the middle 80% of its filled states, over all its element's atoms, and its marks are the means around their 10% and 90% points. Its count includes its share of the bonds, so a formally empty shell has one too.", "Energies are from the Fermi level, and states are counted down to −12 eV, or −17 for P 3p. A shell may have gaps between its marks, so its centre is a mean and needn't be a level. Weight in a distant band can pull a mark far out, and the centre too.", "Densities of states are of both spins, and are converged to about 5%, except beside narrow peaks and in dips. Those at the Fermi level are averaged over about 0.1 eV, so beside a steep edge they take in its tail.", "The rest of the states lies in shells that aren't named, such as most elements' outer s, or in no orbital, as between the atoms. Most metals' empty p shells aren't projected on, so their neighbours' counts and shares take in part of that weight.", "The empty d shell of Sr is projected on for the shares, and not for the counts.", "The d shell of Sr is wide enough to take in part of the neighbours' states, so its weight at the Fermi level can be too high."], "values": {"filled_shells": {"Pd 4d": {"electrons_per_atom": 9.3, "centre_eV": -3.21, "lower_mark_eV": -5.2, "upper_mark_eV": -1.4}, "P 3p": {"electrons_per_atom": 3.9, "centre_eV": -4.01, "lower_mark_eV": -5.8, "upper_mark_eV": -0.8}}, "states_at_the_fermi_level_per_eV_per_atom": 0.23, "mean_states_per_eV_per_atom_in_ranges_from_the_fermi_level": {"−1.5 to 0 eV": 0.6, "−0.3 to 0 eV": 0.24, "0 to 0.3 eV": 0.35, "0 to 1.5 eV": 0.38}, "shares_at_the_fermi_level_percent": {"Pd 4d": 44, "P 3p": 29, "Sr 4d": 12, "the rest": 15}, "states_at_the_fermi_level_per_eV_per_atom_of_its_element": {"Sr 4d": 0.15, "Pd 4d": 0.18, "P 3p": 0.24}}, "structure": {"cell": {"a": 7.333, "c": 4.289}, "sites": [["Sr", "2c", "1/3", "2/3", 0], ["Pd", "3f", 0.2123, 0, 0], ["Pd", "3g", 0.6986, 0, 0.5], ["P", "3g", 0.3592, 0, 0.5]], "relaxed_in": "r²SCAN", "starting_structure": "a calculated one from the Alexandria database"}, "ground_state": {"method": "r²SCAN", "program": "our DFT code", "energy_above_hull_meV_per_atom": 49, "magnetic_order": "none"}, "notes_on_the_results": {"notes": ["Within 1.5 eV of the Fermi level the density of states, per eV and atom and averaged over about 0.1 eV, is highest (1.11) at −1.40 eV. Within 1.5 eV of the Fermi level it is lowest (0.15) at the upper end of that range."]}, "run_times": {"this_property": ["Our DFT code, r²SCAN single point with density of states, 2 runs (11 atoms, 288 k-points, 1,815-point k-mesh for the density of states): 30 to 31 s each on 16 vCPUs (AMD EPYC).", "Of these, the runs added for the analysis of the shells (methods run: r²SCAN) used 8.0 vCPU-minutes.", "Of these, the runs added for the analysis of the Fermi level (methods run: r²SCAN) used 8.3 vCPU-minutes.", "A calculation may also rest on runs that weren't added for it."]}}